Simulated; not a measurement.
{"formula": "Na2PtC2", "space_group": "P-3m1", "property": "Seebeck coefficient against doping and temperature", "of": {"carriers": "holes"}, "method": {"name": "Boltzmann equation at a constant relaxation time, on r²SCAN's bands with spin–orbit coupling", "program": "The DFT code and BoltzTraP2 26.3.1", "known_error": "In our tests on 18 doped crystals with gaps under 1 eV in r²SCAN, it missed 76 measured coefficients by 24 μV/K in the median, and nine in ten by under 100."}, "notes": ["BoltzTraP2 interpolated the bands from 532 k-points that symmetry leaves distinct, and misses further points near the edges by about 1 meV.", "The undoped values hang on the gap, and the coefficient above all on the assumption that electrons and holes have the same relaxation time.", "Each mass is that of one parabolic band with as many holes and the same conductivity or Seebeck coefficient. Those are of the holes alone, and count the undoped crystal's own among them.", "While one sign of carrier conducts, the coefficient depends on how the relaxation time changes with energy, and not on its length. The second set of values has scattering in proportion to the density of states, which in doped crystals missed measurements by more, nearly always falling short, and sometimes had the wrong sign.", "The highest power factor is sought among the dopings of 10¹⁷ to 10²¹ per cm³ that give the coefficient the carriers' own sign, and leave the Fermi level within 0.5 eV of the gap.", "Doping only moves the Fermi level in the static crystal's bands, which is crude at 10²¹ per cm³. Phonon drag and polarons are left out, and whether the crystal can be so doped or so heated isn't calculated.", "The remaining notes are on the crystal's structure and ground state.", "The ground state's two gaps alone don't show whether spin–orbit coupling has inverted the bands.", "In an intermetallic compound, boride, carbide or silicide of a transition metal, the gap in r²SCAN can be too wide as well as too narrow.", "With spin–orbit coupling a gap in r²SCAN is usually too narrow, unless the bands are inverted, so it needn't be nearer the real one than the gap without."], "caution": "Some of these results are doubtful; see the notes after them.", "structure": {"cell": {"a": 4.484, "c": 5.189}, "sites": [["Na", "2d", "1/3", "2/3", 0.272], ["Pt", "1a", 0, 0, 0], ["C", "2c", 0, 0, 0.3781]], "relaxed_in": "r²SCAN", "starting_structure": "a calculated one from the Materials Project"}, "values": {"net_doping_per_cm3": [1e+18, 1e+19, 1e+20, 1e+21], "seebeck_coefficient_microvolt_per_K": {"300 K": [0, 370, 224, 94], "600 K": [-61, 11, 274, 136], "900 K": [-40, -22, 150, 160]}, "seebeck_coefficient_with_scattering_by_density_of_states_microvolt_per_K": {"300 K": [-305, 95, 140, 76], "600 K": [-181, -189, -20, 129], "900 K": [-137, -140, -130, 128]}, "seebeck_coefficient_by_axis_microvolt_per_K": {"a": {"300 K": [-326, 177, 172, 38], "600 K": [-243, -249, -41, 67], "900 K": [-213, -217, -226, 44]}, "c": {"300 K": [75, 381, 226, 95], "600 K": [-4, 75, 289, 137], "900 K": [14, 35, 197, 161]}}, "conductivity_over_relaxation_time_1e18_per_ohm_m_s": {"300 K": [0.21, 0.57, 5.5, 55], "600 K": [3.1, 2.8, 5.9, 54], "900 K": [8.8, 8.6, 9.2, 53]}, "conductivity_over_relaxation_time_by_axis_1e18_per_ohm_m_s": {"a": {"300 K": [0.06, 0.046, 0.33, 1.6], "600 K": [1.1, 0.84, 0.38, 1.3], "900 K": [3.2, 2.9, 1.5, 1.2]}, "c": {"300 K": [0.52, 1.6, 16, 160], "600 K": [7.0, 6.8, 17, 160], "900 K": [20, 20, 25, 160]}}, "undoped_seebeck_coefficient_microvolt_per_K": {"300 K": -156, "600 K": -68, "900 K": -42}, "undoped_seebeck_coefficient_with_scattering_by_density_of_states_microvolt_per_K": {"300 K": -303, "600 K": -179, "900 K": -137}, "undoped_seebeck_coefficient_by_axis_microvolt_per_K": {"a": {"300 K": -344, "600 K": -241, "900 K": -212}, "c": {"300 K": -98, "600 K": -13, "900 K": 12}}, "undoped_conductivity_over_relaxation_time_1e18_per_ohm_m_s": {"300 K": 0.25, "600 K": 3.1, "900 K": 8.8}, "undoped_conductivity_over_relaxation_time_by_axis_1e18_per_ohm_m_s": {"a": {"300 K": 0.089, "600 K": 1.1, "900 K": 3.2}, "c": {"300 K": 0.57, "600 K": 7.1, "900 K": 20}}, "undoped_carriers_of_each_sign_per_cm3": {"300 K": 1e+18, "600 K": 1.4e+19, "900 K": 4.5e+19}, "fermi_level_below_the_valence_band_top_eV": {"300 K": [-0.1, -0.05, 0.02, 0.14], "600 K": [-0.14, -0.13, -0.04, 0.12], "900 K": [-0.18, -0.17, -0.1, 0.1]}, "conductivity_mass_in_electron_masses": {"300 K": [0.51, 0.51, 0.52, 0.51], "600 K": [0.52, 0.52, 0.52, 0.52], "900 K": [0.53, 0.53, 0.53, 0.54]}, "seebeck_mass_in_electron_masses": {"300 K": [2.3, 2.3, 2.5, 3.4], "600 K": [2.8, 2.8, 2.8, 2.7], "900 K": [2.5, 2.5, 2.5, 2.3]}, "highest_power_factor_over_relaxation_time_1e10_W_per_m_K2_s": {"300 K": 50, "600 K": 100, "900 K": 130}, "doping_at_that_power_factor_per_cm3": {"300 K": 8e+20, "600 K": 8e+20, "900 K": 1e+21}, "seebeck_coefficient_at_that_power_factor_microvolt_per_K": {"300 K": 105, "600 K": 158, "900 K": 163}, "gap_of_these_bands_eV": 0.16}, "ground_state": {"method": "r²SCAN", "program": "dft", "energy_above_hull_meV_per_atom": 0, "magnetic_order": "none"}, "notes_on_the_results": {"notes": ["The undoped crystal's own electrons and holes change the coefficient by 10 μV/K or more up to 10¹⁹ per cm³ at 300 K, up to 10²⁰ at 600 K and up to 10²⁰ at 900 K, and the second set's often at heavier doping and lower temperature too. Those values, of which some even have their sign reversed, hang on the gap, and on giving electrons and holes the same relaxation time. r²SCAN usually makes a gap too narrow. HSE06 gives these bands a gap of 0.62 eV.", "The bands have a gap of 0.16 eV, against a gap of 0.43 eV without spin–orbit coupling.", "Within 0.3 eV of their top, the valence bands have maxima at A (one valley). Valleys with a barrier of under 15 meV between them count as one.", "The values without an axis are for grains of all orientations side by side. It can conduct under 5% as well in the plane of a and b as it does at best, so the coefficient there is of little use, and a few carriers of the other sign can set it."]}, "run_times": {"this_property": ["r²SCAN+SOC single point with band energies, 4 runs (5 atoms, 243 k-points): from 4 s (bands at 60 k-points) to 13 s (bands at 88 k-points) on 16 vCPUs, summing to 35 s.", "BoltzTraP2, band interpolation and Boltzmann transport (5 atoms, 4 bands, 532 irreducible k-points): 49 s on 4 vCPUs (AMD EPYC).", "BoltzTraP2, band interpolation and search for valleys (5 atoms, 4 bands, 532 irreducible k-points): 40 s on 4 vCPUs (AMD EPYC).", "Together these used 15 vCPU-minutes."]}}